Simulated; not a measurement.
{"formula": "Mo2Al8Si", "space_group": "C2/m", "property": "plasma frequency and Fermi velocity", "method": {"name": "r²SCAN", "program": "The DFT code and BoltzTraP2 26.3.1", "known_error": "In our tests on 28 metals, its plasma frequencies missed the measured ones by 13% in the median and were mostly too high, most of all in the magnets Fe and FeSn, at 1.7 and 2.6 times the measured."}, "notes": ["BoltzTraP2 interpolated the bands from 826 irreducible k-points. The sums over the Fermi surface are at 300 K, without spin–orbit coupling. The plasma frequency is Drude's, unscreened. All electrons are taken to have one mean free path λ, which isn't calculated. Correlations that make electrons heavier are left out."], "structure": {"cell": {"a": 6.704, "b": 8.086, "c": 6.752, "beta": 106.41}, "sites": [["Mo", "4i", 0.361, 0, 0.6651], ["Al", "4g", 0, 0.3046, 0], ["Al", "4i", 0.1775, 0, 0.9609], ["Al", "8j", 0.1951, 0.3061, 0.6678], ["Si", "2c", 0, 0, 0.5]], "relaxed_in": "r²SCAN", "starting_structure": "a calculated one from the Alexandria database"}, "values": {"plasma_frequency_eV": 3.01, "rms_fermi_velocity_1e5_m_per_s": 3.88, "resistivity_times_mean_free_path_1e-16_ohm_m2": 23.2, "lowest_plasma_frequency_eV": 2.61, "highest_plasma_frequency_eV": 3.61, "resistivity_times_mean_free_path_along_best_axis_1e-16_ohm_m2": 18.2, "resistivity_times_mean_free_path_along_worst_axis_1e-16_ohm_m2": 27.8}, "ground_state": {"method": "r²SCAN", "program": "dft", "energy_above_hull_meV_per_atom": 109, "magnetic_order": "none"}, "notes_on_the_results": {"notes": ["The plasma frequency is 3.61 eV at 14° from the normal to the bc plane, 2.70 along b and 2.61 at 14° from c, with a root mean square of 3.01. On their own k-mesh, these sums have 0.37 states per eV and atom at the Fermi level.", "The resistivity times λ is 18.2 × 10⁻¹⁶ Ω m² at 20° from the normal to the bc plane, 26.1 along b and 27.8 at 20° from c, with a harmonic mean of 23.2."]}, "run_times": {"this_property": ["r²SCAN single point with band energies, 5 runs (11 atoms, 256 k-points): from 8 s (bands at 111 k-points) to 10 s (bands at 320 k-points) on 16 vCPUs (AMD EPYC), summing to 48 s.", "BoltzTraP2, band interpolation and Boltzmann transport, 3 runs (11 atoms, 5 bands): from 4 s (111 irreducible k-points) to 5 s (826 irreducible k-points) on 4 vCPUs (AMD EPYC), summing to 13 s.", "Together these used 14 vCPU-minutes."]}}